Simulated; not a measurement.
{"formula": "Bi4Ti3O12", "space_group": "Cc", "property": "orbital make-up of the electronic states", "method": {"name": "r²SCAN, with Löwdin's projections of the states", "program": "our DFT code", "known_error": "In our tests on 61 crystals, our DFT code and VASP agreed within 0.05 eV on a centre and 1 point on a share nine times in ten, but another choice of orbitals often changes a share by 10 to 60% of itself, and typically moves a centre by 0.1 eV, or by 0.3 for an early metal's d and 0.7 for a metal's p."}, "notes": ["Our DFT code projects the states on free atoms' orbitals, made orthogonal by Löwdin's method, and our own script averages over energy, so counts and shares are approximate.", "A shell's centre is the mean energy of the middle 80% of its filled states, over all its element's atoms, and its marks are the means around their 10% and 90% points. Its count includes its share of the bonds, so a formally empty shell has one too.", "What a shell has below the lowest energy that is counted, as in the 2s bands of N, O and F, is left out, so its count can be short.", "Energies are from the valence-band top, and states are counted down to −12 eV, or −17 for Bi 6s. A shell may have gaps between its marks, so its centre is a mean and needn't be a level. Weight in a distant band can pull a mark far out, and the centre too.", "The shares of the highest filled and the lowest empty state are means over any states that are degenerate with them. Those within 0.3 eV can differ, since a flatter band nearby can outweigh that state.", "The rest of the states lies in shells that aren't named, such as most elements' outer s, or in no orbital, as between the atoms. Most metals' empty p shells aren't projected on, so their neighbours' counts and shares take in part of that weight.", "These states are calculated without spin–orbit coupling, which would split Bi 6p.", "The remaining notes are on the crystal's structure and ground state.", "With spin–orbit coupling a gap in r²SCAN is usually too narrow, so it needn't be nearer the real one than the gap without."], "caution": "The crystal's structure or ground state is in some doubt; see the notes after the results.", "structure": {"cell": {"a": 33.182, "b": 5.397, "c": 5.457, "beta": 90.08}, "sites": [["Bi", "4a", 0, 0.2411, 0], ["Bi", "4a", 0.0768, 0.2506, 0.4926], ["Bi", "4a", 0.2231, 0.2552, 0.474], ["Bi", "4a", 0.3564, 0.2501, 0.4682], ["Ti", "4a", 0.161, 0.2487, 0.9239], ["Ti", "4a", 0.2917, 0.2468, 0.9266], ["Ti", "4a", 0.4182, 0.2478, 0.921], ["O", "4a", 0.0394, 0.4969, 0.2196], ["O", "4a", 0.0395, 0.0021, 0.7149], ["O", "4a", 0.1088, 0.2155, 0.9177], ["O", "4a", 0.1687, 0.4665, 0.6263], ["O", "4a", 0.1787, 0.0148, 0.1738], ["O", "4a", 0.234, 0.3142, 0.879], ["O", "4a", 0.2844, 0.0405, 0.6053], ["O", "4a", 0.3014, 0.4702, 0.1718], ["O", "4a", 0.3503, 0.1766, 0.8757], ["O", "4a", 0.4014, 0.4706, 0.1771], ["O", "4a", 0.4148, 0.0499, 0.6033], ["O", "4a", 0.471, 0.301, 0.9094]], "relaxed_in": "r²SCAN", "starting_structure": "a calculated one from the Materials Project"}, "values": {"filled_shells": {"Bi 6s": {"electrons_per_atom": 1.8, "centre_eV": -8.17, "lower_mark_eV": -10.0, "upper_mark_eV": -1.0}, "Bi 6p": {"electrons_per_atom": 1.3, "centre_eV": -3.76, "lower_mark_eV": -5.1, "upper_mark_eV": -1.5}, "Ti 3d": {"electrons_per_atom": 2.0, "centre_eV": -3.25, "lower_mark_eV": -4.8, "upper_mark_eV": -1.4}, "O 2p": {"electrons_per_atom": 4.9, "centre_eV": -2.58, "lower_mark_eV": -4.9, "upper_mark_eV": -0.9}}, "shares_within_0.3_eV_of_the_valence_band_top_percent": {"O 2p": 82, "Bi 6s": 12, "Ti 3d": 3, "Bi 6p": 2, "the rest": 2}, "shares_within_0.3_eV_of_the_conduction_band_bottom_percent": {"Ti 3d": 91, "O 2p": 6, "Bi 6p": 2, "the rest": 1}, "shares_of_the_highest_filled_state_percent": {"O 2p": 87, "Bi 6s": 8, "Bi 6p": 1, "Ti 3d": 1, "the rest": 3}, "shares_of_the_lowest_empty_state_percent": {"Ti 3d": 95, "O 2p": 4, "Bi 6p": 1, "the rest": 1}}, "ground_state": {"method": "r²SCAN", "program": "our DFT code", "energy_above_hull_meV_per_atom": 0, "magnetic_order": "none"}, "notes_on_the_results": {"notes": ["The remaining notes are on the crystal's structure and ground state.", "The ground state's band edges weren't searched for again with spin–orbit coupling, so its gap with that may be too wide.", "Without spin–orbit coupling, a wide gap in r²SCAN of an oxide of Bi is typically within about 10% of the measured edge of absorption."]}, "run_times": {"this_property": ["Our DFT code, r²SCAN single point with density of states (38 atoms, 5×5×5 k-mesh, 1,210-point k-mesh for the density of states): 16 min on 16 vCPUs (AMD EPYC)."]}}